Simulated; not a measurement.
{"formula": "BaZnP2O7", "space_group": "P-1", "property": "point defect", "of": {"defect": "Cl on O's site", "site": ["O", "2i", 0.2951, 0.6521, 0.426]}, "method": {"name": "r²SCAN supercell at one k-point, searched from several starting structures in PBEsol, relaxed in VASP, given its energies by single points in our DFT code, corrected for its size, and set against HSE06's band edges", "program": "VASP 6.6.1 for the supercells' structures, with our DFT code for their energies, our DFT code for the band edges and the permittivity, and pydefect 0.10.1 for the correction", "known_error": "Twenty donors' levels were 0.15 eV from measured ones on average, but the seven deeper than 0.1 eV were 0.4 off and the worst 1.4; formation energies were 0.5 eV off for Schottky and Frenkel pairs, nearly all in halides, and a like calculation of neutral oxygen vacancies was 0.8 eV off. All those tests but the oxygen vacancies' had VASP's energies for the supercells, and not our DFT code's. The cells weren't relaxed again in our DFT code, which would usually change the energies only slightly."}, "notes": ["The remaining notes are on the crystal's structure and ground state.", "The gap in r²SCAN is typically 20 to 30% too narrow, by our tests."], "caution": "Some of these results are doubtful; see the notes after them.", "values": {"host_band_gap_eV": 6.51, "stable_charges": [1, -1], "transition_levels": [{"charges": "+1/-1", "above_valence_band_eV": 4.42, "below_conduction_band_eV": 2.09}], "formation_energy_with_fermi_level_at_valence_band_top_eV": {"+1": -1.46, "0": 3.47, "-1": 7.38}, "formation_energy_with_fermi_level_in_mid_gap_eV": 1.8, "growth_for_these_energies": {"favours_the_defect": "most", "chemical_potentials_from_elements_at_0_K_eV": {"Cl": -1.55, "O": -3.15}, "in_equilibrium_with": ["elemental P", "solid BaP₂O₆ from the Materials Project", "solid BaZnCl₄ from the Materials Project", "solid ZnP₂O₆ from the Materials Project"]}}, "structure": {"cell": {"a": 5.311, "b": 7.357, "c": 7.595, "alpha": 102.57, "beta": 92.5, "gamma": 94.11}, "sites": [["Ba", "2i", 0.2018, 0.2765, 0.4317], ["Zn", "2i", 0.2007, 0.1119, 0.8946], ["P", "2i", 0.2972, 0.7689, 0.2855], ["P", "2i", 0.2949, 0.6887, 0.8998], ["O", "2i", 0.0677, 0.8857, 0.2974], ["O", "2i", 0.1112, 0.8447, 0.9061], ["O", "2i", 0.2153, 0.5218, 0.7534], ["O", "2i", 0.2702, 0.6275, 0.0901], ["O", "2i", 0.2951, 0.6521, 0.426], ["O", "2i", 0.4315, 0.2311, 0.1031], ["O", "2i", 0.4559, 0.1087, 0.7033]], "relaxed_in": "r²SCAN", "starting_structure": "a measured one from the Crystallography Open Database"}, "ground_state": {"method": "r²SCAN", "program": "our DFT code", "energy_above_hull_meV_per_atom": 0, "magnetic_order": "none"}, "notes_on_the_results": {"notes": ["Charges from +1 to −1 were calculated, in a supercell of 88 atoms whose images lie 10.3 Å apart. There, at one mean-value k-point, away from Γ, VASP relaxed 13 defect structures with PBEsol, and then, with r²SCAN, the best at each charge that the defect held. A relaxation stops, often at its first step in the second functional, once it is predicted to gain under 4 meV more in the first or 8 meV in the second, and that gain is counted. One that runs out of steps may have up to 50 meV left. The size correction (after Kumagai and Oba) uses a static permittivity of 7.0 to 10.5 by axis. Of three sites it is on the one that is lowest at a charge of +1, by 0.23 and 0.81 eV in PBEsol. Its other charges were started only there, and on another site its levels may differ. Of the seven sites that O has, only three were calculated.", "Aligned by the mean electrostatic potential, HSE06's valence-band top lies 0.87 eV below r²SCAN's, and its conduction-band bottom 0.40 eV above r²SCAN's, whose gap is 5.24 eV with the supercell's settings. Unless it is said below, a deep level stays put while those edges move, so its depth changes by that edge's shift.", "The formation energies and levels are from single points in our DFT code with r²SCAN, at the same k-point, on the structures that VASP relaxed: the perfect cell's and the defect's at charges of +1, 0 and −1. The elements' energies are our DFT code's too, as the chemical potentials are. The structures, the spins and the orbitals that decide which states count are VASP's. So are r²SCAN's own gap and band edges above.", "The level (+1/−1) takes more than one electron at once (negative U), and there the charge 0 lies 0.51 eV higher.", "At a charge of +1, it has 1 P at 2.02 Å, where O had 1 P at 1.51 Å, and lies 0.3 Å off the site. At a charge of −1, it has 4 O at 2.80 to 3.09 Å, 2 P at 2.85 to 2.90 Å and 3 Ba at 2.86 to 2.92 Å, where O had 1 P at 1.51 Å, 2 O at 2.51 to 2.89 Å and 3 Ba at 2.78 to 2.93 Å, and lies 1.1 Å off the site, and 2 O atoms have moved 1.0 to 1.2 Å away from the defect's site.", "Cl₂ and O₂ are taken as no richer than at 1000 K and 1 bar, and all else is at 0 K. With the Fermi level less than 1.46 eV above the valence-band top its energy is below zero, so it would form until it had pushed the Fermi level back. The supercell's shape and volume were held, and the strain around this Cl reaches its images, so the formation energies may be too high or too low.", "Only the nearest neighbours are listed, so longer bonds may be left out. HSE06 often makes so wide a gap too narrow, by a few tenths of an eV or, in the widest, by over 2 eV, so levels may lie further from one edge or both than is given, and one just inside the true gap may be missed. The edges' error also passes into the formation energies of charged states, and of those with a shallow or localised carrier."]}, "run_times": {"this_property": ["Our DFT code, r²SCAN single point (22 atoms, 36 k-points): 15 s on 4 vCPUs (AMD EPYC).", "Our DFT code, HSE06 single point with band energies (22 atoms, 24 k-points, bands at 1 k-point): 89 s on 16 vCPUs (AMD EPYC).", "Our DFT code, r²SCAN single point with band energies (22 atoms, 72 k-points, bands at 4 k-points): 10 s on 16 vCPUs (AMD EPYC).", "Our DFT code, r²SCAN DFPT Γ-point phonons, permittivity and Born charges with their ground state (22 atoms, 36 k-points, further k-points of its own for the field's response): 50 s on 16 vCPUs (AMD EPYC).", "pydefect, finite-size charge corrections, 13 runs: 2 to 3 s each on 4 vCPUs, summing to 28 s.", "Our DFT code, r²SCAN single point, 4 runs (88 atoms, 1 k-point): from 31 s (charged cell) to 96 s on 4 vCPUs (Intel Xeon), summing to 3.7 min.", "Its runs, timed or not, include those on the perfect crystal, and any on an element, but not those behind its hull of competing phases."]}}